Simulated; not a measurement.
{"title": "Selective deposition: CoCp(CO)₂ [dicarbonyl(cyclopentadienyl)cobalt] on a layer of the inhibitor AcOH [acetic acid] on methylated amorphous SiO₂ (a model of SiOCH), with 2.8 Si–CH₃ and 1.4 OH per nm²", "layer": {"each_molecule_binds_by": "AcOH + OH* → C₂H₃O₂* + H₂O", "molecules_in_the_full_cell": 1, "molecules_per_nm2": 0.7, "note": "The layer is taken as given here, whether or not it would form and last at a process's temperature."}, "notation": "A star marks what is bound to the surface, and an inhibitor's group is written as its formula in square brackets.", "series": [{"series": "Selective deposition: CoCp(CO)₂ [dicarbonyl(cyclopentadienyl)cobalt] on a layer of AcOH [acetic acid] on each surface", "what_changes": "the surface"}, {"series": "Selective deposition: each precursor on a layer of AcOH [acetic acid] on methylated amorphous SiO₂ (a model of SiOCH), with 2.8 Si–CH₃ and 1.4 OH per nm²", "what_changes": "the precursor"}, {"series": "Selective deposition: CoCp(CO)₂ [dicarbonyl(cyclopentadienyl)cobalt] on a layer of each inhibitor on methylated amorphous SiO₂ (a model of SiOCH), with 2.8 Si–CH₃ and 1.4 OH per nm²", "what_changes": "the inhibitor"}], "method": {"slab": "The slab was cut from a glass that the learned potential PET-MAD-S 1.6 quenched from the melt, and that r²SCAN+rVV10 relaxed to zero stress. Its lower part is held, and the cut bonds there are capped with H or OH. That potential chose which silanols to condense, and CH₃ then took the place of four of the six OH that were left. One OH lies in the open, and the other is sheltered, on a Si that also bears a CH₃. r²SCAN+rVV10 relaxed that, and found none of a learned potential's annealed forms lower. Learned potentials proposed the layer's packing. For this record DFT relaxed all but the 34 held atoms of the slab's 114 (Si₂₉C₆H₂₂O₅₇), in a periodic cell of 12.05 by 12.04 Å at 91° (1.45 nm²) that is 27.5 Å high.", "dft": "Plane-wave PAW DFT, with a cutoff of 540 eV (around which the plane waves fade out), the Γ point alone, Gaussian smearing of 0.01 eV and a dipole correction. Each gas is one molecule in a box, at the same cutoff. Structures were converged on r²SCAN+rVV10's own forces, to 0.05 eV/Å, or at worst 0.1, unless a doubt says otherwise, by our optimiser, in which a learned potential only chooses the next point. Each energy is then a single point with a search for lower electronic states, magnetic ones included. The values in HSE06-D3(BJ), optB88-vdW, rev-vdW-DF2 and ωB97M-V are such single points on r²SCAN+rVV10's structures, and not those methods' own minima or saddles.", "search": "The structures were proposed by the potential PET-MAD (PET-MAD-S 1.6, learned from r²SCAN without spin), with D3(BJ) added. For binding, the whole precursor was dropped on the layer from up to 32 starts, and the lowest were briefly annealed with the layer. A reaction's own start counts as bound too, unless the potential's way in to it has a hump that would hinder it. A lower start behind such a hump is noted, or listed as a reaction if it binds by over 1.8 eV. Each search's energies count from the lowest, in DFT, of a few forms of the layer alone, among them any lower one that it had itself made. These reactions were searched, unless a note says otherwise: the sort that is fastest on the clean face and up to two others, at the roomiest places that the layer leaves, and the likeliest of a few sorts of attack on the inhibitor. For each, the precursor was lowered into the layer from up to 32 starts, held with its bonds half made, and annealed. The lowest structures were climbed to saddles, or scanned along those bonds. Where the top was low, the precursor was also drawn back out by stages, to look for a higher point on its way in. DFT then converged the best path's top and its products, but didn't follow the path between them. A saddle has a negative curvature in DFT along the reacting bonds, and may have soft unstable motions besides. Where none was reached, the top is a structure that springs held, without the springs' energy, which can lie above or below the true saddle. Where the way in has a top too, the values are for the one whose free energy at 500 K is estimated to be higher, and each rate takes whichever is higher by its own method and temperature. A second learned potential also annealed some of the best structures, and its structure is used where DFT found that clearly lower. A lower pose or path, or another reaction altogether, may exist.", "warnings": "The optimiser's points go through the program's interface for dynamics, which can warn of a trajectory's energy whenever the search jumps to an unrelated structure. A real change of electronic state at a given structure shows against its single point, and is then listed as a doubt.", "states": "All of these are r²SCAN+rVV10's, unless a key names another method. An atom's number is its place in the cell, and a bonded neighbour is any atom within about 1.3 times the sum of the covalent radii, which at a saddle can be a mere contact. Energies count from the surface before the step, with any arriving gas far away. Atoms' moments are Hirshfeld's. A slab's gap and edges are those of the whole thin slab at its k-points, surface states and underside included, so they aren't the material's own. The dipole is the whole cell's, and is positive where its positive end is on top. The room above a site is the mean distance to the inhibitors' nearest heavy atom from points 1.5, 3 and 4.5 Å above it, each counted up to 6 Å. Positions are those of the precursor and the atoms that hold it, with the vacuum along +z.", "rates": "Rates are by transition-state theory, from each named method's energies on r²SCAN+rVV10's structures, with a value for each temperature. The spread is the range of the methods' logarithms. rev-vdW-DF2 and optB88-vdW are close kin, so their agreement shows little. Gases are ideal, with their translation, rigid rotation, symmetry number and spin. Estimated vibrations come from a rule of ours, which turns a gas's rigid motions into soft vibrations and is fitted to calculated ones, so their prefactors are only typical ones. On 919 calculated states, most of them outside that fit, it misses the free energy's thermal part by 12% on average (about 13-fold in a rate at 280 °C), and by far more with bulky ligands, so it's shifted to match a like calculated state where there is one. For a bulky precursor that is bonded or reacting on an insulator's layer, that shift instead comes from fits of ours to how tightly its structure is held, made on about 4,000 calculated states. With each face left out in turn, they miss those states' thermal part by 5% on average (about threefold in a rate at 250 °C). They're less sure in the most crowded states, and at a top that is no saddle. Every site is taken to cover 0.2 nm², to match the calculated one, to ignore its neighbours and to trap each molecule that strikes it while it's empty. Desorption follows from that by detailed balance. “At once” marks a constant over kT/h, about 10¹³ s⁻¹, where this theory fails and no spread is given. A reaction's rate is how fast an unreacted site is converted for good, if that were its only reaction. A product can fall back until its by-product leaves, or until a further step uses it up, which is assumed to take a second. Only the time that a site spends unreacted is counted, so a rate can exceed that step's. The rate includes the wait for a molecule, so it can't exceed the collisions, and methods that all reach that limit may still differ on the barrier. Tunnelling, other conformers and a weakly bound molecule's free gliding are left out, so the spread isn't the whole error. These are single steps on an ideal face, and not rates of growth."}, "known_errors": ["This method's transition states missed our check against measurements: r²SCAN+rVV10 put 18 of 19, mostly of small molecules on silicon and metals, lower against the gas than experiments do, and was off by 0.38 eV on average (76% of their mean size, or 3.7 decades in a rate at 250 °C), and rev-vdW-DF2 by 0.30 eV (59%). A second check judged r²SCAN+rVV10's mean errors by pass marks that we fixed beforehand. Its measurements are mostly of small molecules, and its desorptions mostly of weakly bound ones, near 200 K. The 55 free-energy barriers to desorption from metals were 22% off, mostly too high, which passes, but is no better than guessing one value for all (rev-vdW-DF2 was 30% off, mostly too low, and misses). Without Au and Ag r²SCAN+rVV10's error is 32%, which would miss. The 31 on bare oxides and graphite were 18% off, which passes (rev-vdW-DF2 was 29% off, and misses). The 20 prefactors of desorption were 1.5 decades off, mostly too high, which only just passes, but is no better than guessing one value for all. The 16 free-energy barriers to a first reaction on metals were 26% off, mostly too low, which misses (rev-vdW-DF2 was 26% off, mostly too low, and misses). The 14 free-energy barriers to a layer's decomposition on metals were 51% off, mostly too high, which misses, and is no better than guessing one value for all (rev-vdW-DF2 was 50% off, and misses). The worst was four times too high, in a perfect layer that left its fragments no free site, and 3 more layers gave no value. The 10 chances that a precursor reacts at a collision were 4.2 decades off, too high in 8, which misses, and is no better than guessing one value for all (rev-vdW-DF2 was 4.0 decades off, too high in 8, and misses). About half of those references are our estimates from the dose that saturates a face, whereas the calculation is for its best site. The 12 chances that H₂ or CH₄ reacts at a collision with a metal were 1.6 decades off, too high in 12, which passes (rev-vdW-DF2 was 1.0 decades off, too high in 10, and passes). The 43 full layers' densities were 27% off, which misses. On metals the outcome was right for 42 of 43 molecules that react on heating, and 18 of 27 that leave whole, which misses. Another 5 of its slowest cases hadn't ended. No rate was checked for a precursor of Mo, Ru or Hf, on a native oxide, or for any precursor on a layer.", "The layer is one packing in a small periodic cell, on an ideal slab, and a missing molecule repeats in every cell. A real layer has a range of gaps, and boundaries and dirt, and can spread aside to make room. A co-reactant can also change it, as by hydrolysing a silane's remaining ligands. So these numbers don't say whether a real film grows. No barrier in a layer has been checked against a measurement.", "Forty cases on layers were searched again, from another seed and with twice the effort. In r²SCAN+rVV10, 76 bound states moved by 0.06 eV on average (5% of the binding), and three were lower by 0.2 to 0.9 eV. 126 reactions' tops moved by 0.15 eV (13% of their mean distance from the gas's level): 12 were lower by 0.2 to 1.3 eV, and 14 higher by 0.2 to 1.0. So the fastest rate at 250 °C moved over a hundredfold on 17 of 75 faces. Both searches share their potentials and their rules for sites, and can miss the same path.", "Outside the rates, energies are electronic ones, extrapolated to no smearing, with no zero-point, thermal or entropy terms and no spin–orbit coupling. They hold for this slab and coverage, and the slab's size wasn't varied for this case.", "These are calculated steps on ideal slabs, and no forecast of whether or where a film grows, even where the methods agree. A rule that we built on such steps called 22 of 50 published cases of selective deposition rightly (44%), where always saying “no selectivity” gets 25.", "The SiOCH slab may not be in its lowest form. "], "doubts": ["This is one patch of 1.5 nm² of one glass, whose sites differ from each other and from other patches'. It has strained small rings, and hollows about 5 Å deep. Its methyls are all on top, where a real low-k film also has them inside, and often pores."], "on_the_full_layer": {"the_layer_alone": {"room_above_the_roomiest_site_Å": 6.0, "gap_eV": {"r²SCAN+rVV10": 5.8, "HSE06-D3(BJ)": 6.88}, "band_edges_from_the_vacuum_eV": {"r²SCAN+rVV10": {"highest_filled": -6.81, "lowest_empty": -1.02}, "HSE06-D3(BJ)": {"highest_filled": -7.73, "lowest_empty": -0.85}}, "dipole_e_Å": 0.18}, "binding": {"value": {"quantity": "adsorption energy of the whole precursor, which is negative where it binds", "eV": {"r²SCAN+rVV10": -0.73, "HSE06-D3(BJ)": -0.77, "optB88-vdW": -0.93, "rev-vdW-DF2": -0.59, "ωB97M-V": -0.82}, "agreement": "The slab's 5 methods with dispersion agree on the sign, and span 0.34 eV, or 47% of r²SCAN+rVV10's value."}, "held_by": "no bond or hydrogen bond, going by distances", "shortest_distances_Å": {"its H to the face's O": 2.43}, "height_of_its_Co_above_the_undisturbed_layer's_highest_heavy_atom_Å": -1.5, "bader_charge_of_the_bound_molecule_e": 0.02}, "reactions": [{"sort": "exchange of its C₅H₅ with the face's O–H", "equation": "O–H* + CoCp(CO)₂ → O–Co(CO)₂* + CpH", "outcome": "DFT converged a saddle, which in the learned potential leads from the whole precursor to the products. On the way in between the inhibitors, the potential found no hump that lay above both its own top of the reaction and a level 1.1 eV under the gas.", "values": [{"quantity": "energy of the saddle, from the layer and the gas apart", "eV": {"r²SCAN+rVV10": 1.88, "HSE06-D3(BJ)": 2.06, "optB88-vdW": 1.57, "rev-vdW-DF2": 1.84, "ωB97M-V": 2.2}, "agreement": "The slab's 5 methods with dispersion agree on the sign, and span 0.63 eV, or 34% of r²SCAN+rVV10's value."}, {"quantity": "barrier, from the bound precursor to the saddle", "eV": {"r²SCAN+rVV10": 2.61, "HSE06-D3(BJ)": 2.83, "optB88-vdW": 2.5, "rev-vdW-DF2": 2.42, "ωB97M-V": 3.02}, "agreement": "The slab's 5 methods with dispersion span 0.60 eV, or 23% of r²SCAN+rVV10's value."}, {"quantity": "that top less the same reaction's on the clean face, each from its own reactants apart, in its own cell and at its own best site, which needn't be the same one", "eV": {"r²SCAN+rVV10": 0.76, "HSE06-D3(BJ)": 1.01, "optB88-vdW": 0.77, "rev-vdW-DF2": 0.71, "ωB97M-V": 1.01}, "agreement": "The slab's 5 methods with dispersion agree on the sign, and span 0.30 eV, or 39% of r²SCAN+rVV10's value."}, {"quantity": "reaction energy with all the products on the surface, from the layer and the gas apart", "eV": {"r²SCAN+rVV10": 1.07, "HSE06-D3(BJ)": 1.28, "optB88-vdW": 0.79, "rev-vdW-DF2": 1.11, "ωB97M-V": 1.16}, "agreement": "The slab's 5 methods with dispersion agree on the sign, and span 0.49 eV, or 46% of r²SCAN+rVV10's value."}, {"quantity": "reaction energy with its last product in the gas, from the layer and the gas apart", "eV": {"r²SCAN+rVV10": 2.2, "HSE06-D3(BJ)": 1.95, "optB88-vdW": 1.77, "rev-vdW-DF2": 2.07, "ωB97M-V": 2.0}, "agreement": "The slab's 5 methods with dispersion agree on the sign, and span 0.43 eV, or 20% of r²SCAN+rVV10's value."}], "notes": ["HSE06-D3(BJ)'s values are less sure, since the program warned of the reaction's top (dispersion reference change)."], "states": [{"state": "the reaction's top", "energy_eV": 1.88, "lengths_Å": {"H107–C117": 1.32, "Co115–O106": 2.01, "O106–H107": 1.31, "Co115–C116": 2.73, "Co115–C117": 2.71, "Co115–C118": 2.14, "Co115–C119": 1.99, "Co115–C120": 2.26}, "height_of_its_Co_above_the_undisturbed_layer's_highest_heavy_atom_Å": 0.0, "bonded_neighbours_Å": {"O106": "Si72 1.61, Co115 2.01", "H107": "C117 1.32", "Co115": "C126 1.71, C128 1.74, C119 1.99, C118 2.14, C120 2.26, O106 2.01", "C117": "H122 1.09, H107 1.32, C116 1.42, C118 1.49"}, "bader_charges_e": {"O106": -1.45, "H107": 0.4, "Co115": 0.84, "C117": -0.15}, "gap_eV": {"r²SCAN+rVV10": 1.68, "HSE06-D3(BJ)": 3.1}, "dipole_e_Å": 0.16}, {"state": "the products on the surface", "energy_eV": 1.07, "lengths_Å": {"H107–C117": 1.09, "Co115–O106": 1.96, "O106–H107": 2.33, "Co115–C116": 2.1, "Co115–C117": 2.56, "Co115–C118": 2.09, "Co115–C119": 2.02, "Co115–C120": 2.05}, "height_of_its_Co_above_the_undisturbed_layer's_highest_heavy_atom_Å": -0.5, "bonded_neighbours_Å": {"O106": "Si72 1.57, Co115 1.96", "H107": "C117 1.09", "Co115": "C126 1.76, C128 1.77, C119 2.02, C120 2.05, C118 2.09, C116 2.10, O106 1.96", "C117": "H107 1.09, H122 1.10, C118 1.51, C116 1.51"}, "bader_charges_e": {"O106": -1.5, "H107": 0.08, "Co115": 0.91, "C117": 0.08}, "gap_eV": {"r²SCAN+rVV10": 2.73, "HSE06-D3(BJ)": 4.22}, "dipole_e_Å": 0.38}, {"state": "the surface without what leaves", "energy_eV": 2.2, "lengths_Å": {"Co115–O106": 1.73}, "height_of_its_Co_above_the_undisturbed_layer's_highest_heavy_atom_Å": -1.8, "bonded_neighbours_Å": {"O106": "Si72 1.62, Co115 1.73", "Co115": "C126 1.69, C128 1.71, O106 1.73"}, "bader_charges_e": {"O106": -1.4, "Co115": 0.87}, "gap_eV": {"r²SCAN+rVV10": 1.81, "HSE06-D3(BJ)": 4.03}, "dipole_e_Å": 0.25}]}, {"sort": "loss of its CO to the gas", "equation": "CoCp(CO)₂ → Co(C₅H₅)(CO)* + CO", "outcome": "DFT converged a saddle, which in the learned potential leads from the whole precursor to the products. On the way in between the inhibitors, the potential found no hump that lay above both its own top of the reaction and a level 1.1 eV under the gas.", "values": [{"quantity": "energy of the saddle, from the layer and the gas apart", "eV": {"r²SCAN+rVV10": 1.45, "HSE06-D3(BJ)": 1.09, "optB88-vdW": 1.27, "rev-vdW-DF2": 1.6, "ωB97M-V": 0.87}, "agreement": "The slab's 5 methods with dispersion agree on the sign, and span 0.73 eV, or 50% of r²SCAN+rVV10's value."}, {"quantity": "barrier, from the bound precursor to the saddle", "eV": {"r²SCAN+rVV10": 2.17, "HSE06-D3(BJ)": 1.86, "optB88-vdW": 2.2, "rev-vdW-DF2": 2.18, "ωB97M-V": 1.69}, "agreement": "The slab's 5 methods with dispersion span 0.51 eV, or 24% of r²SCAN+rVV10's value."}, {"quantity": "that top less the same reaction's on the clean face, each from its own reactants apart, in its own cell and at its own best site, which needn't be the same one", "eV": {"r²SCAN+rVV10": 0.23, "HSE06-D3(BJ)": 0.02, "optB88-vdW": 0.25, "rev-vdW-DF2": 0.32, "ωB97M-V": -0.16}, "agreement": "The slab's 5 methods with dispersion disagree on the sign, and span 0.48 eV, or 209% of r²SCAN+rVV10's value."}, {"quantity": "reaction energy with all the products on the surface, from the layer and the gas apart", "eV": {"r²SCAN+rVV10": 1.39, "HSE06-D3(BJ)": 1.05, "optB88-vdW": 1.1, "rev-vdW-DF2": 1.44, "ωB97M-V": 0.72}, "agreement": "The slab's 5 methods with dispersion agree on the sign, and span 0.72 eV, or 52% of r²SCAN+rVV10's value."}, {"quantity": "reaction energy with its last product in the gas, from the layer and the gas apart", "eV": {"r²SCAN+rVV10": 1.62, "HSE06-D3(BJ)": 1.31, "optB88-vdW": 1.43, "rev-vdW-DF2": 1.67, "ωB97M-V": 0.97}, "agreement": "The slab's 5 methods with dispersion agree on the sign, and span 0.70 eV, or 43% of r²SCAN+rVV10's value."}], "notes": ["HSE06-D3(BJ)'s values are less sure, since the program warned of the reaction's top (uncompensated moments).", "In HSE06-D3(BJ) the atoms' moments differ much from r²SCAN+rVV10's in the reaction's top.", "ωB97M-V's values are less sure, since the program warned of the reaction's top (uncompensated moments).", "In ωB97M-V the atoms' moments differ much from r²SCAN+rVV10's in the reaction's top."], "states": [{"state": "the reaction's top", "energy_eV": 1.45, "lengths_Å": {"Co115–O80": 2.1, "Co115–C126": 2.7}, "height_of_its_Co_above_the_undisturbed_layer's_highest_heavy_atom_Å": -0.1, "bonded_neighbours_Å": {"O80": "Si75 1.65, Si79 1.69, Co115 2.10", "Co115": "C128 1.72, C116 2.05, C117 2.11, C120 2.13, C118 2.15, C119 2.15, O80 2.10", "C126": "O127 1.14"}, "bader_charges_e": {"O80": -1.66, "Co115": 0.77, "C126": 1.08}, "moments_muB": {"cell": 0.0}, "gap_eV": {"r²SCAN+rVV10": 1.49, "HSE06-D3(BJ)": 2.45}, "dipole_e_Å": -0.11}, {"state": "the products on the surface", "energy_eV": 1.39, "lengths_Å": {"Co115–O80": 2.01, "Co115–C126": 6.66}, "height_of_its_Co_above_the_undisturbed_layer's_highest_heavy_atom_Å": -0.2, "bonded_neighbours_Å": {"O80": "Si75 1.65, Si79 1.68, Co115 2.01", "Co115": "C128 1.70, C116 2.00, C117 2.04, C119 2.09, C120 2.10, C118 2.12, O80 2.01", "C126": "O127 1.13"}, "bader_charges_e": {"O80": -1.65, "Co115": 0.69, "C126": 1.21}, "gap_eV": {"r²SCAN+rVV10": 1.72, "HSE06-D3(BJ)": 3.51}, "dipole_e_Å": -0.08}, {"state": "the surface without what leaves", "energy_eV": 1.62, "lengths_Å": {"Co115–O80": 2.01}, "height_of_its_Co_above_the_undisturbed_layer's_highest_heavy_atom_Å": -0.2, "bonded_neighbours_Å": {"O80": "Si75 1.65, Si79 1.68, Co115 2.01", "Co115": "C128 1.70, C116 2.00, C117 2.05, C119 2.10, C120 2.10, C118 2.12, O80 2.01"}, "bader_charges_e": {"O80": -1.65, "Co115": 0.69}, "gap_eV": {"r²SCAN+rVV10": 1.72, "HSE06-D3(BJ)": 3.48}, "dipole_e_Å": -0.08}], "positions_Å": {"the reaction's top": "Si75 1.13 8.46 14.38; Si79 -0.75 6.38 14.92; O80 0.09 7.74 15.44; Co115 0.04 8.62 17.35; C116 0.86 9.50 19.01; C117 0.45 8.18 19.37; C118 1.18 7.28 18.58; C119 2.07 8.04 17.75; C120 1.90 9.41 18.03; H121 0.48 10.42 19.44; H122 -0.30 7.93 20.11; H123 1.08 6.20 18.58; H124 2.74 7.63 17.01; H125 2.42 10.22 17.55; C126 -2.08 7.04 17.95; O127 -2.92 7.49 18.58; C128 -1.26 9.72 17.11; O129 -2.12 10.49 17.05"}}, {"sort": "an attack at a lone pair of the inhibitor's O", "equation": "[C₂H₃O₂]* + CoCp(CO)₂ → [C₂H₃O₂]Co(C₅H₅)(CO)* + CO", "outcome": "DFT converged a saddle, which in the learned potential leads from the whole precursor to the products. On the way in between the inhibitors, the potential found no hump that lay above both its own top of the reaction and a level 1.1 eV under the gas.", "values": [{"quantity": "energy of the saddle, from the layer and the gas apart", "eV": {"r²SCAN+rVV10": 1.52, "HSE06-D3(BJ)": 1.17, "optB88-vdW": 1.31, "rev-vdW-DF2": 1.64, "ωB97M-V": 1.06}, "agreement": "The slab's 5 methods with dispersion agree on the sign, and span 0.58 eV, or 38% of r²SCAN+rVV10's value."}, {"quantity": "barrier, from the bound precursor to the saddle", "eV": {"r²SCAN+rVV10": 2.25, "HSE06-D3(BJ)": 1.94, "optB88-vdW": 2.24, "rev-vdW-DF2": 2.22, "ωB97M-V": 1.88}, "agreement": "The slab's 5 methods with dispersion span 0.37 eV, or 16% of r²SCAN+rVV10's value."}, {"quantity": "reaction energy with all the products on the surface, from the layer and the gas apart", "eV": {"r²SCAN+rVV10": 1.19, "HSE06-D3(BJ)": 1.07, "optB88-vdW": 0.91, "rev-vdW-DF2": 1.2, "ωB97M-V": 0.9}, "agreement": "The slab's 5 methods with dispersion agree on the sign, and span 0.30 eV, or 25% of r²SCAN+rVV10's value."}, {"quantity": "reaction energy with its last product in the gas, from the layer and the gas apart", "eV": {"r²SCAN+rVV10": 1.44, "HSE06-D3(BJ)": 1.25, "optB88-vdW": 1.19, "rev-vdW-DF2": 1.41, "ωB97M-V": 1.05}, "agreement": "The slab's 5 methods with dispersion agree on the sign, and span 0.39 eV, or 27% of r²SCAN+rVV10's value."}], "notes": ["In HSE06-D3(BJ) the atoms' moments differ much from r²SCAN+rVV10's in the reaction's top.", "In ωB97M-V the atoms' moments differ much from r²SCAN+rVV10's in the reaction's top."], "states": [{"state": "the reaction's top", "energy_eV": 1.52, "lengths_Å": {"Co115–O111": 2.02, "Co115–C126": 2.47}, "height_of_its_Co_above_the_undisturbed_layer's_highest_heavy_atom_Å": -0.2, "bonded_neighbours_Å": {"O111": "C109 1.21, Co115 2.02", "Co115": "C128 1.72, C116 2.07, C117 2.13, C120 2.15, C118 2.16, C119 2.18, O111 2.02", "C126": "O127 1.15"}, "bader_charges_e": {"O111": -1.22, "Co115": 0.83, "C126": 1.04}, "moments_muB": {"cell": 0.0, "Co115": 0.13}, "gap_eV": {"r²SCAN+rVV10": 1.41, "HSE06-D3(BJ)": 2.34}, "dipole_e_Å": -0.28}, {"state": "the products on the surface", "energy_eV": 1.19, "lengths_Å": {"Co115–O111": 1.87, "Co115–C126": 3.15}, "height_of_its_Co_above_the_undisturbed_layer's_highest_heavy_atom_Å": -0.1, "bonded_neighbours_Å": {"O111": "C109 1.23, Co115 1.87", "Co115": "C128 1.70, C116 2.03, C117 2.04, C119 2.10, C120 2.11, C118 2.11, O111 1.87", "C126": "O127 1.14"}, "bader_charges_e": {"O111": -1.2, "Co115": 0.77, "C126": 1.15}, "gap_eV": {"r²SCAN+rVV10": 1.97, "HSE06-D3(BJ)": 2.99}, "dipole_e_Å": -0.24}, {"state": "the surface without what leaves", "energy_eV": 1.44, "lengths_Å": {"Co115–O111": 1.88}, "height_of_its_Co_above_the_undisturbed_layer's_highest_heavy_atom_Å": -0.1, "bonded_neighbours_Å": {"O111": "C109 1.23, Co115 1.88", "Co115": "C128 1.70, C116 2.03, C117 2.03, C119 2.10, C120 2.11, C118 2.12, O111 1.88"}, "bader_charges_e": {"O111": -1.2, "Co115": 0.76}, "gap_eV": {"r²SCAN+rVV10": 1.94, "HSE06-D3(BJ)": 2.92}, "dipole_e_Å": -0.18}]}], "rates": {"celsius": [150, 250, 350], "gas_pressure_Pa": 10, "log10_collisions_with_a_site_per_second": [4.3, 4.2, 4.2], "the_whole_molecule": {"vibrations": "estimated", "entropy_of_adsorption_J_per_mol_K_at_250_C_and_1_bar": -175, "desorption": {"log10_prefactor_per_second_at_250_C": 17.2, "arrhenius_activation_energy_eV_at_250_C": {"r²SCAN+rVV10": 0.61, "rev-vdW-DF2": 0.47, "optB88-vdW": 0.82, "HSE06-D3(BJ)": 0.65, "ωB97M-V": 0.71}, "log10_rate_constant_per_second": {"r²SCAN+rVV10": [9.8, 11.3, 12.2], "rev-vdW-DF2": [11.5, 12.6, "at once"], "optB88-vdW": [7.4, 9.3, 10.6], "HSE06-D3(BJ)": [9.4, 10.9, 11.9], "ωB97M-V": [8.7, 10.4, 11.5], "spread": [4.1, 3.3, null]}}, "log10_share_of_sites_taken_if_it_did_not_react": {"r²SCAN+rVV10": [-5.6, -7.0, -8.0], "rev-vdW-DF2": [-7.2, -8.4, -9.1], "optB88-vdW": [-3.2, -5.1, -6.4], "HSE06-D3(BJ)": [-5.1, -6.7, -7.7], "ωB97M-V": [-4.5, -6.1, -7.3], "spread": [4.0, 3.3, 2.7]}}, "reactions": [{"equation": "O–H* + CoCp(CO)₂ → O–Co(CO)₂* + CpH", "vibrations": "estimated", "over_its_transition_state_from_the_bound_molecule": {"log10_prefactor_per_second_at_250_C": 12.1, "log10_rate_constant_per_second": {"r²SCAN+rVV10": [-17.3, -11.7, -7.9], "rev-vdW-DF2": [-15.1, -9.9, -6.4], "optB88-vdW": [-16.1, -10.7, -7.0], "HSE06-D3(BJ)": [-19.9, -13.8, -9.7], "ωB97M-V": [-22.2, -15.7, -11.2], "spread": [7.1, 5.8, 4.8]}}, "log10_rate_per_site_per_second_if_it_were_the_only_reaction": {"r²SCAN+rVV10": [-22.9, -18.8, -15.9], "rev-vdW-DF2": [-22.4, -18.3, -15.5], "optB88-vdW": [-19.2, -15.8, -13.4], "HSE06-D3(BJ)": [-25.0, -20.5, -17.3], "ωB97M-V": [-26.7, -21.8, -18.5], "spread": [7.5, 6.0, 5.1]}}, {"equation": "CoCp(CO)₂ → Co(C₅H₅)(CO)* + CO", "vibrations": "estimated", "over_its_transition_state_from_the_bound_molecule": {"log10_prefactor_per_second_at_250_C": 12.7, "arrhenius_activation_energy_eV_at_250_C": {"r²SCAN+rVV10": 2.13, "rev-vdW-DF2": 2.14, "optB88-vdW": 2.16, "HSE06-D3(BJ)": 1.82, "ωB97M-V": 1.65}, "log10_rate_constant_per_second": {"r²SCAN+rVV10": [-12.6, -7.8, -4.5], "rev-vdW-DF2": [-12.8, -7.9, -4.6], "optB88-vdW": [-12.9, -8.0, -4.7], "HSE06-D3(BJ)": [-8.9, -4.8, -2.0], "ωB97M-V": [-6.9, -3.2, -0.6], "spread": [6.0, 4.8, 4.1]}}, "log10_reverse_rate_constant_per_second": {"r²SCAN+rVV10": [11.6, 11.7, 11.7], "rev-vdW-DF2": [10.4, 10.7, 11.0], "optB88-vdW": [10.2, 10.6, 10.8], "HSE06-D3(BJ)": [11.7, 11.8, 11.8], "ωB97M-V": [10.4, 10.8, 11.0], "spread": [1.5, 1.2, 1.0]}, "desorption_of_its_by_product": {"log10_rate_constant_per_second": {"r²SCAN+rVV10": ["at once", "at once", "at once"], "rev-vdW-DF2": ["at once", "at once", "at once"], "optB88-vdW": [12.3, 12.9, "at once"], "HSE06-D3(BJ)": ["at once", "at once", "at once"], "ωB97M-V": ["at once", "at once", "at once"]}}, "log10_chance_that_a_colliding_molecule_reacts_before_it_leaves": {"r²SCAN+rVV10": [-22.5, -19.1, -16.7], "rev-vdW-DF2": [-24.3, -20.5, -17.9], "optB88-vdW": [-20.4, -17.4, -15.3], "HSE06-D3(BJ)": [-18.3, -15.7, -13.9], "ωB97M-V": [-15.6, -13.5, -12.1], "spread": [8.7, 7.0, 5.8]}, "log10_rate_per_site_per_second_if_it_were_the_only_reaction": {"r²SCAN+rVV10": [-18.2, -14.8, -12.5], "rev-vdW-DF2": [-20.0, -16.3, -13.7], "optB88-vdW": [-16.1, -13.1, -11.1], "HSE06-D3(BJ)": [-14.0, -11.4, -9.7], "ωB97M-V": [-11.4, -9.3, -7.9], "spread": [8.6, 7.0, 5.8]}}, {"equation": "[C₂H₃O₂]* + CoCp(CO)₂ → [C₂H₃O₂]Co(C₅H₅)(CO)* + CO, where the inhibitor's group is in square brackets", "vibrations": "estimated", "over_its_transition_state_from_the_bound_molecule": {"log10_prefactor_per_second_at_250_C": 12.7, "log10_rate_constant_per_second": {"r²SCAN+rVV10": [-13.5, -8.5, -5.1], "rev-vdW-DF2": [-13.2, -8.3, -4.9], "optB88-vdW": [-13.5, -8.5, -5.1], "HSE06-D3(BJ)": [-9.8, -5.5, -2.6], "ωB97M-V": [-9.1, -4.9, -2.1], "spread": [4.4, 3.6, 3.0]}}, "log10_rate_per_site_per_second_if_it_were_the_only_reaction": {"r²SCAN+rVV10": [-19.1, -15.5, -13.1], "rev-vdW-DF2": [-20.4, -16.6, -14.0], "optB88-vdW": [-16.6, -13.6, -11.4], "HSE06-D3(BJ)": [-14.9, -12.2, -10.3], "ωB97M-V": [-13.6, -11.1, -9.3], "spread": [6.8, 5.5, 4.7]}}]}}, "run_times": ["annealing of the layer with the learned potential PET-MAD and D3(BJ) (114 atoms): 529 s on 16 vCPUs (AMD EPYC).", "search for the precursor's poses on the layer with the learned potential PET-MAD and D3(BJ) (129 atoms): 922 s on 16 vCPUs (Intel Xeon).", "search for the precursor's reaction in the layer with the learned potential PET-MAD and D3(BJ), 3 runs (129 atoms): 2,226 to 3,090 s each on 16 vCPUs (Intel Xeon).", "r²SCAN+rVV10 relaxation of a molecule in the DFT code, with the learned potential PET-MAD choosing the steps, 3 runs (2 to 15 atoms): 14 to 67 s each on 8 vCPUs (AMD EPYC).", "r²SCAN+rVV10 single point of a molecule in the DFT code, with a search for lower electronic states, 3 runs (2 to 15 atoms): 18 to 53 s each on 8 vCPUs (AMD EPYC).", "r²SCAN+rVV10 relaxation, with the learned potential PET-MAD choosing the steps, 12 runs (114 to 129 atoms): 36 to 356 s each on 16 vCPUs (AMD EPYC, Intel Xeon).", "anneals by molecular dynamics, and relaxations with a learned potential, and not DFT, 4 runs (129 atoms): 139 to 148 s each on one shared H100.", "r²SCAN+rVV10 single point, with a search for lower electronic states, 13 runs (114 to 129 atoms): 68 to 641 s each on 16 vCPUs (AMD EPYC, Intel Xeon).", "r²SCAN+rVV10 search for a saddle in the DFT code, with the learned potential PET-MAD choosing the steps, 7 runs (129 atoms): 108 to 740 s each on 16 vCPUs (AMD EPYC, Intel Xeon).", "rev-vdW-DF2 single point, with a search for lower electronic states (114 atoms): 83 s on 16 vCPUs (Intel Xeon).", "optB88-vdW single point, with a search for lower electronic states (114 atoms): 52 s on 16 vCPUs (AMD EPYC).", "HSE06-D3(BJ) single point, with a search for lower electronic states (114 atoms): 20 s on one H200.", "ωB97M-V single point, with a search for lower electronic states (114 atoms): 31 s on one H200.", "rev-vdW-DF2 single point of a molecule in the DFT code, with a search for lower electronic states, 3 runs (2 to 15 atoms): 12 to 25 s each on 8 vCPUs (AMD EPYC).", "optB88-vdW single point of a molecule in the DFT code, with a search for lower electronic states, 3 runs (2 to 15 atoms): 10 to 26 s each on 8 vCPUs (AMD EPYC).", "HSE06-D3(BJ) single point of a molecule in the DFT code, with a search for lower electronic states (15 atoms): 11 s on one H100.", "ωB97M-V single point of a molecule in the DFT code, with a search for lower electronic states (15 atoms): 23 s on one H100.", "HSE06-D3(BJ) single point of a molecule in the DFT code, with a search for lower electronic states, 2 runs (2 to 11 atoms): 11 to 21 s each on 8 vCPUs (AMD EPYC).", "ωB97M-V single point of a molecule in the DFT code, with a search for lower electronic states, 2 runs (2 to 11 atoms): 28 to 65 s each on 8 vCPUs (AMD EPYC).", "rev-vdW-DF2 single points on 10 structures in the DFT code, with a search for lower electronic states (129 atoms): 733 s on 16 vCPUs (AMD EPYC).", "optB88-vdW single points on 10 structures in the DFT code, with a search for lower electronic states (129 atoms): 731 s on 16 vCPUs (AMD EPYC).", "HSE06-D3(BJ) single points on 10 structures in the DFT code, with a search for lower electronic states (129 atoms): 5,351 s on 16 vCPUs (AMD EPYC).", "a run of the DFT code that needed more memory (129 atoms): 11,062 s on 16 vCPUs (AMD EPYC).", "ωB97M-V single points on 10 structures in the DFT code, with a search for lower electronic states (129 atoms): 19,003 s on 32 vCPUs (Intel Xeon)."]}